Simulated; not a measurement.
{"formula": "La4Pd12In", "space_group": "Im-3m", "property": "orbital make-up of the electronic states", "method": {"name": "r²SCAN, with Löwdin's projections of the states", "program": "our DFT code", "known_error": "In our tests on 61 crystals, our DFT code and VASP agreed within 0.05 eV on a centre and 1 point on a share nine times in ten, but another choice of orbitals often changes a share by 10 to 60% of itself, and typically moves a centre by 0.1 eV, or by 0.3 for an early metal's d and 0.7 for a metal's p."}, "notes": ["Our DFT code projects the states on free atoms' orbitals, made orthogonal by Löwdin's method, and our own script averages over energy, so counts and shares are approximate.", "A shell's centre is the mean energy of the middle 80% of its filled states, over all its element's atoms, and its marks are the means around their 10% and 90% points. Its count includes its share of the bonds, so a formally empty shell has one too.", "Energies are from the Fermi level, and states are counted down to −12 eV, or −17 for La 5d, In 5s and In 5p. A shell may have gaps between its marks, so its centre is a mean and needn't be a level. Weight in a distant band can pull a mark far out, and the centre too.", "Densities of states are of both spins, and are converged to about 5%, except beside narrow peaks and in dips. Those at the Fermi level are averaged over about 0.1 eV, so beside a steep edge they take in its tail.", "The rest of the states lies in shells that aren't named, such as most elements' outer s, or in no orbital, as between the atoms. Most metals' empty p shells aren't projected on, so their neighbours' counts and shares take in part of that weight.", "The d shell of La is wide enough to take in part of the neighbours' states, so its weight in the filled states and at the Fermi level can be too high.", "The f shell of La is empty in the free atom, so its count is mixed in from other states, and its weight in the filled states and at the Fermi level depends much on the projection.", "These states are calculated without spin–orbit coupling, which would split In 5p."], "values": {"filled_shells": {"La 5d": {"electrons_per_atom": 2.0, "centre_eV": -3.2, "lower_mark_eV": -4.9, "upper_mark_eV": -0.9}, "La 4f": {"electrons_per_atom": 0.2, "centre_eV": -2.74, "lower_mark_eV": -4.3, "upper_mark_eV": -0.9}, "Pd 4d": {"electrons_per_atom": 9.3, "centre_eV": -3.17, "lower_mark_eV": -4.6, "upper_mark_eV": -1.7}, "In 5s": {"electrons_per_atom": 1.1, "centre_eV": -6.4, "lower_mark_eV": -7.2, "upper_mark_eV": -2.2}, "In 5p": {"electrons_per_atom": 2.2, "centre_eV": -2.67, "lower_mark_eV": -4.7, "upper_mark_eV": -0.4}}, "states_at_the_fermi_level_per_eV_per_atom": 0.32, "mean_states_per_eV_per_atom_in_ranges_from_the_fermi_level": {"−1.5 to 0 eV": 0.38, "−0.3 to 0 eV": 0.2, "0 to 0.3 eV": 0.33, "0 to 1.5 eV": 0.54}, "shares_at_the_fermi_level_percent": {"Pd 4d": 28, "In 5p": 22, "La 5d": 17, "La 4f": 4, "In 5s": 1, "the rest": 28}, "states_at_the_fermi_level_per_eV_per_atom_of_its_element": {"La 5d": 0.23, "La 4f": 0.05, "Pd 4d": 0.13, "In 5s": 0.037, "In 5p": 1.2}}, "structure": {"cell": {"a": 8.694}, "sites": [["La", "8c", 0.25, 0.25, 0.25], ["Pd", "12d", 0.25, 0, 0.5], ["Pd", "12e", 0.3042, 0, 0], ["In", "2a", 0, 0, 0]], "relaxed_in": "r²SCAN", "starting_structure": "a calculated one from the Alexandria database"}, "ground_state": {"method": "r²SCAN", "program": "our DFT code", "energy_above_hull_meV_per_atom": 0, "magnetic_order": "none"}, "notes_on_the_results": {"notes": ["Within 1.5 eV of the Fermi level the density of states, per eV and atom and averaged over about 0.1 eV, is highest (1.19) at the lower end of that range. Within 1.5 eV of the Fermi level it is lowest (0.12) at −0.25 eV."]}, "run_times": {"this_property": ["Our DFT code, r²SCAN single point with density of states (17 atoms, 6×6×6 k-mesh, 11×11×11 k-mesh for the density of states): 23 s on 16 vCPUs (AMD EPYC)."]}}